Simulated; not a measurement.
{"formula": "Mg2V2O7", "space_group": "C2/c", "property": "electronic permittivity and Born charges", "method": {"name": "HSE06 perturbation theory, with the ions held, on the structure from r²SCAN", "program": "dft", "known_error": "In our tests of HSE06 on 19 crystals without moments, the electronic permittivity was typically 2% from the measured one, and at worst 35% too low."}, "notes": ["The indices and the reflectance, at normal incidence, hold well below the gap and above the vibrations, and the polarisability is by Clausius and Mossotti's relation. A single permittivity is a mean over directions, and the single index and the reflectance follow from the mean electronic permittivity. The principal indices are listed lowest first, and the birefringence is their spread.", "Tensors have x along a and y in the plane of a and b, and a Born tensor is that of the atom at its site's listed position, with a row for each direction of the field. An element's sites are numbered in the structure's order.", "The structure's stability wasn't tested in HSE06.", "The remaining notes are on the crystal's structure and ground state.", "In our tests on thirteen oxides of pentavalent V, the gap in r²SCAN was from 13% narrower than the measured one to 30% wider, and more often wider."], "structure": {"cell": {"a": 7.51, "b": 8.291, "c": 10.124, "beta": 111.64}, "sites": [["Mg", "8f", 0.1764, 0.0742, 0.4792], ["V", "8f", 0.2413, 0.2609, 0.7926], ["O", "4e", 0, 0.6781, 0.25], ["O", "8f", 0.1112, 0.094, 0.1042], ["O", "8f", 0.2203, 0.2638, 0.3628], ["O", "8f", 0.2221, 0.4105, 0.1177]], "relaxed_in": "r²SCAN", "starting_structure": "a guess, made by putting other elements into another crystal's structure, and relaxing or resizing it with learned potentials"}, "values": {"electronic_permittivity": 3.22, "refractive_index": 1.79, "principal_refractive_indices": [1.766, 1.783, 1.831], "birefringence": 0.065, "reflectance_below_the_gap": 0.081, "electronic_polarisability_Å3_per_formula_unit": 14.9, "electronic_permittivity_tensor": [[3.35, 0, 0.01], [0, 3.12, 0], [0.01, 0, 3.18]], "born_charges_e": [{"site": "Mg", "mean": 2.48, "tensor": [[2.08, -0.08, -0.17], [-0.32, 2.56, -0.09], [-0.19, -0.06, 2.8]]}, {"site": "V", "mean": 4.06, "tensor": [[4.75, -0.15, 0.19], [0.43, 3.71, 0], [0.1, 0.06, 3.7]]}, {"site": "O1", "mean": -2.24, "tensor": [[-5.26, 0, -1.18], [0, -0.66, 0], [-1.09, 0, -0.79]]}, {"site": "O2", "mean": -1.94, "tensor": [[-1.65, -0.88, -0.83], [-0.83, -2.27, -1.12], [-0.53, -1.13, -1.89]]}, {"site": "O3", "mean": -1.9, "tensor": [[-1.7, 0.06, 1.33], [0, -1.15, -0.18], [0.92, -0.26, -2.84]]}, {"site": "O4", "mean": -1.59, "tensor": [[-0.86, -0.01, 0.07], [-0.28, -2.52, 0.96], [0.23, 0.99, -1.39]]}]}, "ground_state": {"method": "r²SCAN", "program": "dft", "energy_above_hull_meV_per_atom": 9, "magnetic_order": "none"}, "notes_on_the_results": {"notes": ["The remaining notes are on the crystal's structure and ground state.", "The crystal lies 9 meV per atom above another structure of this formula, a measured one (COD 9009746) in space group P2_1/c."]}, "run_times": {"this_property": ["HSE06 single point (22 atoms, 9 k-points): 12 s on 16 vCPUs (AMD EPYC).", "HSE06 DFPT permittivity and Born charges with their ground state (22 atoms, 9 k-points, further k-points of its own for the field's response): 66 s on 16 vCPUs (AMD EPYC).", "Together these used 21 vCPU-minutes."]}}